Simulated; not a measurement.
{"formula": "CsBa2Cr2F11", "space_group": "I4/mmm", "property": "shifts of the vibrations at Γ with pressure", "method": {"name": "harmonic modes at Γ, from force constants by displacements in r²SCAN+U, in cells with 2% less and more volume, with the shape and atoms relaxed, in the same magnetic order", "program": "The DFT code, with our own scripts for the modes and their slopes", "known_error": "We haven't tested a magnet's slopes against measurement, but in 14 insulators without moments, half of 62 measured slopes, all under 10 cm⁻¹ per GPa, were met within 0.4."}, "notes": ["A Grüneisen parameter is −d ln ν/d ln V, and a slope is that times the frequency over the bulk modulus, both at zero pressure and 0 K.", "In our tests, two codes' Grüneisen parameters differed by up to 0.15 for lines above 170 cm⁻¹, and mostly by up to 0.4 for those from 90 to 150, and none under 90 was compared. For a line near 90 cm⁻¹ that pressure softens fast, they were −5.9 and −4.4.", "Polar modes are taken at their transverse frequencies.", "The remaining notes are on the crystal's structure and ground state.", "In our tests on five chlorides and bromides, the gap in r²SCAN with a U was up to 1.5 eV too narrow. We have tested no fluoride, whose gap may be several eV too narrow.", "r²SCAN+U can choose the wrong magnetic order, or give one to a crystal that really has none."], "caution": "Some of these results are doubtful; see the notes after them.", "values": {"highest_mode_slope_cm-1_per_GPa": 19.1, "highest_mode_gruneisen_parameter": 1.27, "least_gruneisen_parameter_of_modes_from_50_cm-1": 0.22, "modes": [{"frequency_cm-1": 53, "symmetry": "Eu", "allowed_in": "infrared", "gruneisen_parameter": 2.7, "slope_cm-1_per_GPa": 3.5, "kinetic_energy_and_motion": "Cs 77%"}, {"frequency_cm-1": 68, "symmetry": "A2u", "allowed_in": "infrared", "gruneisen_parameter": 4.9, "slope_cm-1_per_GPa": 8.1, "kinetic_energy_and_motion": "Cs 80%"}, {"frequency_cm-1": 74, "symmetry": "Eg", "allowed_in": "Raman", "gruneisen_parameter": 6.2, "slope_cm-1_per_GPa": 11.2, "kinetic_energy_and_motion": "F 54%, Ba 45%"}, {"frequency_cm-1": 87, "symmetry": "B1g", "allowed_in": "Raman", "gruneisen_parameter": 1.5, "slope_cm-1_per_GPa": 3.1, "kinetic_energy_and_motion": "Ba 100%"}, {"frequency_cm-1": 100, "symmetry": "Eu", "allowed_in": "infrared", "gruneisen_parameter": 4.5, "slope_cm-1_per_GPa": 11.0, "kinetic_energy_and_motion": "F 78%; bends Cr₂F₁₁ groups"}, {"frequency_cm-1": 105, "symmetry": "Eg", "allowed_in": "Raman", "gruneisen_parameter": 1.6, "slope_cm-1_per_GPa": 4.0, "kinetic_energy_and_motion": "F 42%, Ba 34%, Cr 24%; turns Cr₂F₁₁ groups"}, {"frequency_cm-1": 107, "symmetry": "Eu", "allowed_in": "infrared", "gruneisen_parameter": 0.6, "slope_cm-1_per_GPa": 1.5, "kinetic_energy_and_motion": "F 58%, Ba 34%"}, {"frequency_cm-1": 109, "symmetry": "A2g", "allowed_in": "neither Raman nor infrared", "gruneisen_parameter": 1.9, "slope_cm-1_per_GPa": 5.1, "kinetic_energy_and_motion": "F 100%; turns Cr₂F₁₁ groups"}, {"frequency_cm-1": 124, "symmetry": "A1u", "allowed_in": "neither Raman nor infrared", "gruneisen_parameter": 1.6, "slope_cm-1_per_GPa": 5.0, "kinetic_energy_and_motion": "F 100%; bends Cr₂F₁₁ groups"}, {"frequency_cm-1": 155, "symmetry": "A2u", "allowed_in": "infrared", "gruneisen_parameter": 1.4, "slope_cm-1_per_GPa": 5.4, "kinetic_energy_and_motion": "Ba 57%, F 23%, Cr 19%"}, {"frequency_cm-1": 161, "symmetry": "Eg", "allowed_in": "Raman", "gruneisen_parameter": 1.2, "slope_cm-1_per_GPa": 4.7, "kinetic_energy_and_motion": "F 70%, Ba 20%; bends Cr₂F₁₁ groups"}, {"frequency_cm-1": 204, "symmetry": "Eu", "allowed_in": "infrared", "gruneisen_parameter": 0.68, "slope_cm-1_per_GPa": 3.4, "kinetic_energy_and_motion": "F 97%; bends Cr₂F₁₁ groups"}, {"frequency_cm-1": 211, "symmetry": "A1g", "allowed_in": "Raman", "gruneisen_parameter": 1.54, "slope_cm-1_per_GPa": 8.0, "kinetic_energy_and_motion": "F 70%, Cr 30%; bends Cr₂F₁₁ groups"}, {"frequency_cm-1": 212, "symmetry": "B1u", "allowed_in": "neither Raman nor infrared", "gruneisen_parameter": 0.84, "slope_cm-1_per_GPa": 4.3, "kinetic_energy_and_motion": "F 100%; bends Cr₂F₁₁ groups"}, {"frequency_cm-1": 227, "symmetry": "B2g", "allowed_in": "Raman", "gruneisen_parameter": 0.75, "slope_cm-1_per_GPa": 4.2, "kinetic_energy_and_motion": "F 100%; bends Cr₂F₁₁ groups"}, {"frequency_cm-1": 250, "symmetry": "Eu", "allowed_in": "infrared", "gruneisen_parameter": 0.48, "slope_cm-1_per_GPa": 2.9, "kinetic_energy_and_motion": "F 99%; bends Cr₂F₁₁ groups"}, {"frequency_cm-1": 255, "symmetry": "Eg", "allowed_in": "Raman", "gruneisen_parameter": 0.6, "slope_cm-1_per_GPa": 3.8, "kinetic_energy_and_motion": "F 95%; bends Cr₂F₁₁ groups"}, {"frequency_cm-1": 265, "symmetry": "B1g", "allowed_in": "Raman", "gruneisen_parameter": 0.6, "slope_cm-1_per_GPa": 3.9, "kinetic_energy_and_motion": "F 100%; bends Cr₂F₁₁ groups"}, {"frequency_cm-1": 295, "symmetry": "A2u", "allowed_in": "infrared", "gruneisen_parameter": 0.35, "slope_cm-1_per_GPa": 2.5, "kinetic_energy_and_motion": "F 74%, Cr 26%; bends Cr₂F₁₁ groups"}, {"frequency_cm-1": 298, "symmetry": "B2u", "allowed_in": "neither Raman nor infrared", "gruneisen_parameter": 0.51, "slope_cm-1_per_GPa": 3.7, "kinetic_energy_and_motion": "F 100%; bends Cr₂F₁₁ groups"}, {"frequency_cm-1": 299, "symmetry": "Eg", "allowed_in": "Raman", "gruneisen_parameter": 0.31, "slope_cm-1_per_GPa": 2.2, "kinetic_energy_and_motion": "F 86%; bends Cr₂F₁₁ groups"}, {"frequency_cm-1": 301, "symmetry": "Eu", "allowed_in": "infrared", "gruneisen_parameter": 0.22, "slope_cm-1_per_GPa": 1.6, "kinetic_energy_and_motion": "F 79%, Cr 21%; bends Cr₂F₁₁ groups"}, {"frequency_cm-1": 355, "symmetry": "A1g", "allowed_in": "Raman", "gruneisen_parameter": 0.4, "slope_cm-1_per_GPa": 3.5, "kinetic_energy_and_motion": "F 76%, Cr 24%; stretches Cr–F"}, {"frequency_cm-1": 437, "symmetry": "B1u", "allowed_in": "neither Raman nor infrared", "gruneisen_parameter": 0.59, "slope_cm-1_per_GPa": 6.3, "kinetic_energy_and_motion": "F 100%; stretches Cr–F antisymmetrically"}, {"frequency_cm-1": 438, "symmetry": "B2g", "allowed_in": "Raman", "gruneisen_parameter": 0.58, "slope_cm-1_per_GPa": 6.2, "kinetic_energy_and_motion": "F 100%; stretches Cr–F antisymmetrically"}, {"frequency_cm-1": 478, "symmetry": "A1g", "allowed_in": "Raman", "gruneisen_parameter": 0.52, "slope_cm-1_per_GPa": 6.1, "kinetic_energy_and_motion": "F 81%, Cr 19%; stretches Cr–F"}, {"frequency_cm-1": 484, "symmetry": "A2u", "allowed_in": "infrared", "gruneisen_parameter": 0.6, "slope_cm-1_per_GPa": 7.1, "kinetic_energy_and_motion": "F 99%; stretches Cr–F"}, {"frequency_cm-1": 521, "symmetry": "A2u", "allowed_in": "infrared", "gruneisen_parameter": 0.23, "slope_cm-1_per_GPa": 3.0, "kinetic_energy_and_motion": "F 75%, Cr 25%; stretches Cr–F"}, {"frequency_cm-1": 528, "symmetry": "Eu", "allowed_in": "infrared", "gruneisen_parameter": 0.54, "slope_cm-1_per_GPa": 7.0, "kinetic_energy_and_motion": "F 53%, Cr 47%; stretches Cr–F antisymmetrically"}, {"frequency_cm-1": 529, "symmetry": "Eg", "allowed_in": "Raman", "gruneisen_parameter": 0.53, "slope_cm-1_per_GPa": 6.9, "kinetic_energy_and_motion": "F 52%, Cr 47%; stretches Cr–F antisymmetrically"}, {"frequency_cm-1": 569, "symmetry": "A1g", "allowed_in": "Raman", "gruneisen_parameter": 0.26, "slope_cm-1_per_GPa": 3.7, "kinetic_energy_and_motion": "F 73%, Cr 27%; stretches Cr–F"}, {"frequency_cm-1": 614, "symmetry": "A2u", "allowed_in": "infrared", "gruneisen_parameter": 1.27, "slope_cm-1_per_GPa": 19.1, "kinetic_energy_and_motion": "F 90%; stretches Cr–F antisymmetrically"}], "bulk_modulus_GPa": 41, "percent_change_of_axes_for_1_percent_of_volume": {"a": 0.49, "c": 0.02}}, "structure": {"cell": {"a": 6.022, "c": 15.205}, "sites": [["Cs", "2a", 0, 0, 0], ["Ba", "4d", 0, 0.5, 0.25], ["Cr", "4e", 0, 0, 0.3736], ["F", "2b", 0, 0, 0.5], ["F", "4e", 0, 0, 0.2486], ["F", "16m", 0.2238, 0.2238, 0.3654]], "relaxed_in": "r²SCAN+U (U = 1 eV on Cr)", "starting_structure": "a measured one from the Crystallography Open Database"}, "ground_state": {"method": "r²SCAN+U", "program": "dft", "energy_above_hull_meV_per_atom": 0, "magnetic_order": "antiferromagnetic"}, "notes_on_the_results": {"notes": ["In its harmonic spectrum, by frozen waves, a mode at Γ or on the zone's boundary is too soft, beside the calculation's noise, to be sure of its frequency or that it's real."]}, "run_times": {"this_property": ["r²SCAN+U relaxation in a fixed cell, 5 runs (16 atoms, 147 k-points, spin-polarised): from 19 s (1 step) to 33 s (5 steps) on 16 vCPUs (AMD EPYC), summing to 2.1 min.", "r²SCAN+U finite-difference Γ-point phonons with their ground state, 3 runs (16 atoms, 32 k-points, spin-polarised): 3.1 to 3.5 min each on 16 vCPUs (Intel Xeon), summing to 10 min.", "Together these used 3.3 vCPU-hours."]}}